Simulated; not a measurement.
{"formula": "BiSb3Te6", "space_group": "Cm", "property": "spin–orbit splittings at the band edges", "method": {"name": "r²SCAN with spin–orbit coupling", "program": "dft", "known_error": "In our tests on 11 semiconductors with no atom heavier than tellurium, r²SCAN's split-off energies were typically 5% under the measured ones (in Carrier and Wei, arXiv:cond-mat/0403409), while its gaps are usually too narrow, and its spin splittings have had only one test against measurement (Sakano et al., arXiv:1205.3005)."}, "notes": ["The bands, and so the gap, were made self-consistent with spin–orbit coupling, with no atom moved.", "Coordinates of k are in the reciprocal axes of the conventional cell.", "The remaining notes are on the crystal's structure and ground state.", "The ground state's two gaps alone don't show whether spin–orbit coupling has inverted the bands.", "Without spin–orbit coupling, the gap in r²SCAN+rVV10 of a compound of Pb, Bi or Po can be far wider than the real one, as it is in PbTe and Bi₂Te₃.", "With spin–orbit coupling a gap in r²SCAN+rVV10 is usually too narrow, unless the bands are inverted, so it needn't be nearer the real one than the gap without."], "caution": "Some of these results are doubtful; see the notes after them.", "structure": {"cell": {"a": 20.88, "b": 4.313, "c": 7.473, "beta": 96.87}, "sites": [["Bi", "2a", 0, 0, 0], ["Sb", "2a", 0.1931, 0, 0.3981], ["Sb", "2a", 0.4961, 0, 0.5022], ["Sb", "2a", 0.6881, 0, 0.8981], ["Te", "2a", 0.095, 0, 0.6962], ["Te", "2a", 0.2715, 0, 0.0896], ["Te", "2a", 0.4147, 0, 0.7988], ["Te", "2a", 0.5965, 0, 0.2028], ["Te", "2a", 0.7718, 0, 0.5937], ["Te", "2a", 0.9153, 0, 0.3132]], "relaxed_in": "r²SCAN+rVV10", "starting_structure": "a calculated one from the Alexandria database"}, "values": {"r²SCAN_gap_without_the_coupling_eV": 0.38, "r²SCAN_gap_with_the_coupling_eV": 0.09, "valence_top_at": "near k = (0.74, 0.1, 0.1)", "conduction_bottom_at": "near k = (0.35, 0, −0.01)", "valence_spin_splitting_meV": 61, "conduction_spin_splitting_meV": 14}, "measured": ["Measured on Bi(SbTe2)3 (alloy, R-3m): band gap 0.17 eV (FTIR absorption edge)."], "ground_state": {"method": "r²SCAN+rVV10", "program": "dft", "energy_above_hull_meV_per_atom": 0, "magnetic_order": "none"}, "notes_on_the_results": {"notes": ["In so narrow a gap the coupling may have inverted the bands, which this calculation doesn't check.", "Without the coupling, neither edge is a threefold level that lies clear of the other bands, so no split-off energy is given.", "Spins at the valence edge: the band's two branches lie 61 meV apart. The edge lies 0.180 Å⁻¹ from the zone-boundary point k = (1, 0, 0), where time reversal makes them meet, and 354 meV higher than the band there. That is more than the splitting, so the edge has been moved by something else, and no linear coefficient describes it. Close to that point the band's branches part by 2αk, with α of 0.13 eV Å along [0 1 0], 0.10 roughly along [1 0 3], and next to nothing at right angles to both, which doesn't count as the edge's.", "Spins at the conduction edge: the band's two branches lie 14 meV apart. The edge lies 0.107 Å⁻¹ from Γ, where time reversal makes them meet, and 61 meV lower than the band there. That is more than the splitting, so the edge has been moved by something else, and no linear coefficient describes it. Close to Γ the band's branches part by 2αk, with α of 0.19 eV Å roughly across [1 0 1] and next to nothing along it, which doesn't count as the edge's."]}, "run_times": {"this_property": ["r²SCAN single point, 2 runs (10 atoms): 8 s (36 k-points) and 26 s (135 k-points) on 4 vCPUs (AMD EPYC).", "r²SCAN single point with band energies (10 atoms, 80 k-points, bands at 130 k-points): 25 s on 16 vCPUs (AMD EPYC).", "r²SCAN single point with band energies, 2 runs (10 atoms, 80 k-points): 21 s (bands at 15 k-points) and 23 s (bands at 5 k-points) on 4 vCPUs (AMD EPYC).", "r²SCAN+SOC single point with band energies (10 atoms, 60 k-points, with a search for the band edges over many further k-points): 3.4 min on 16 vCPUs (AMD EPYC).", "Together these used 66 vCPU-minutes."]}}